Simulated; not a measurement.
{"formula": "TlAgGa2Cl8", "space_group": "R-3", "property": "Bader charges", "method": {"name": "r²SCAN+rVV10, with Bader's analysis of the density", "program": "our DFT code", "known_error": "In our tests on over 100 crystals, our DFT code's and VASP's mean charges of an element differed by 0.01 e in the median, and by about 0.3 e at most, in perchlorates, where our DFT code's match a calculation with all the electrons."}, "notes": ["A Bader charge is not an oxidation state: in a salt it's usually smaller, and in an alloy it also counts how the atoms share the space.", "Our own script averages the atoms' charges, and gives any maximum of the density on a bond between two like atoms of a non-metal or metalloid to those atoms.", "The values leave out spin–orbit coupling.", "The remaining notes are on the crystal's structure and ground state.", "r²SCAN+rVV10 puts Cu's and Ag's filled d levels too high, so such a compound's gap is typically 1 to 2 eV too narrow, and can close.", "With spin–orbit coupling a gap in r²SCAN+rVV10 is usually too narrow, so it needn't be nearer the real one than the gap without."], "values": {"mean_charges_e": {"Tl": 0.81, "Ag": 0.66, "Ga": 1.64, "Cl": -0.6}, "mean_basin_volumes_Å3": {"Tl": 32.0, "Ag": 19.4, "Ga": 10.9, "Cl": 29.1}}, "structure": {"cell": {"a": 6.299, "c": 26.691}, "sites": [["Tl", "3a", 0, 0, 0], ["Ag", "3b", 0, 0, 0.5], ["Ga", "6c", 0, 0, 0.2517], ["Cl", "6c", 0, 0, 0.3333], ["Cl", "18f", -0.0081, 0.3494, 0.4404]], "relaxed_in": "r²SCAN+rVV10", "starting_structure": "a calculated one from the Alexandria database"}, "ground_state": {"method": "r²SCAN+rVV10", "program": "our DFT code", "energy_above_hull_meV_per_atom": 0, "magnetic_order": "none"}, "run_times": {"this_property": ["Our DFT code, r²SCAN+rVV10 single point with Bader charges (12 atoms, 196 k-points): 13 s on 16 vCPUs (Intel Xeon)."]}}